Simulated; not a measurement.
{"formula": "Rb2CaUSe4", "space_group": "P2/m", "property": "band gap", "method": {"name": "HSE06, without phonons or spin–orbit coupling", "program": "dft", "known_error": "We have no test on such magnets, and in our tests on four magnetic dioxides of actinides HSE06 missed the measured gap by 0.3 eV on average."}, "notes": ["The least direct gap is taken within one spin.", "HSE06 with spin–orbit coupling isn't set up here for magnets.", "Spin–orbit coupling, which is left out, splits a partly filled f shell, and may change this gap markedly.", "Coordinates of k are in the reciprocal axes of the conventional cell.", "The remaining notes are on the crystal's structure and ground state.", "A partly filled 5f shell has several states in r²SCAN, and a calculation can end in one that is up to 0.1 eV per atom above the lowest, with another gap and another ranking of the magnetic orders.", "The ground state's moments on uranium are the spins alone, without the orbital moments that spin–orbit coupling brings. The real moments on uranium, and their order, may be quite different, or they may vanish.", "r²SCAN puts the filled 5f levels of uranium too high and the empty ones too low, so the real gap may be much wider than r²SCAN's.", "The ground state's two gaps alone don't show whether spin–orbit coupling has inverted the bands.", "r²SCAN+rVV10 can choose the wrong magnetic order, or give one to a crystal that really has none."], "caution": "The crystal's structure or ground state is in some doubt; see the notes after the results.", "structure": {"cell": {"a": 7.348, "b": 4.317, "c": 8.228, "beta": 107.41}, "sites": [["Rb", "1a", 0, 0, 0], ["Rb", "1e", 0.5, 0.5, 0], ["Ca", "1f", 0, 0.5, 0.5], ["U", "1g", 0.5, 0, 0.5], ["Se", "2m", 0.2478, 0, 0.6972], ["Se", "2n", 0.2761, 0.5, 0.3017]], "relaxed_in": "r²SCAN+rVV10", "starting_structure": "a calculated one from the Alexandria database"}, "values": {"band_gap_eV": 2.25, "gap_type": "indirect", "valence_top_at": "Γ", "conduction_bottom_at": "zone-boundary point k = (0, 0.5, 0.5)", "least_direct_gap_eV": 2.51, "least_direct_gap_at": "Γ", "band_gap_with_spin_orbit_eV": null}, "ground_state": {"method": "r²SCAN+rVV10", "program": "dft", "energy_above_hull_meV_per_atom": 0, "band_gap_eV": 0.52, "band_gap_with_spin_orbit_eV": 0.34, "magnetic_order": "ferromagnetic", "kind_of_order_is_decided_in_this_method": false}, "notes_on_the_results": {"notes": ["Both edges belong to the majority spin.", "The remaining notes are on the crystal's structure and ground state.", "The magnetic order is undecided, since the states that were compared may fill their orbitals differently."]}, "run_times": {"this_property": ["HSE06 single point with band energies, 2 runs (8 atoms, 45 k-points, bands at 7 k-points, spin-polarised): 3.5 to 17 min each on 16 vCPUs (AMD EPYC).", "PBEsol+U single point, 3 runs (8 atoms, 12 k-points, spin-polarised): 18 to 61 s each on 4 vCPUs (Intel Xeon), summing to 2.0 min.", "PBEsol+U search for the lowest filling of the orbitals (8 atoms, 12 k-points, spin-polarised, light settings): 4.9 min on 4 vCPUs (Intel Xeon).", "Together these used 5.9 vCPU-hours."]}}